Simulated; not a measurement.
{"formula": "Rb3Mg2PaSe6", "space_group": "C2/m", "property": "band gap", "method": {"name": "HSE06, without phonons or spin–orbit coupling, but for the values that name the coupling", "program": "dft", "known_error": "In our three tests on gaps that end in an empty f level, HSE06 without spin–orbit coupling lay 0 to 1.1 eV above the measured optical gap."}, "notes": ["HSE06's band edges were sought on its k-mesh, at points where the ground state's bands lie at or near their edges, and where its own levels pointed to a narrower gap. So a place that symmetry doesn't fix is usually taken from those bands, and is only rough.", "The change that spin–orbit coupling makes to the gap is from HSE06 made self-consistent with it.", "Coordinates of k are in the reciprocal axes of the conventional cell.", "The remaining notes are on the crystal's structure and ground state.", "Few compounds of Pa have been made, so a missing competing phase is likelier than usual."], "structure": {"cell": {"a": 7.054, "b": 12.225, "c": 8.234, "beta": 106.54}, "sites": [["Rb", "2a", 0, 0, 0], ["Rb", "4g", 0, 0.3309, 0], ["Mg", "4h", 0, 0.1663, 0.5], ["Pa", "2d", 0, 0.5, 0.5], ["Se", "4i", 0.2316, 0, 0.6921], ["Se", "8j", 0.2301, 0.3337, 0.6908]], "relaxed_in": "r²SCAN+rVV10", "starting_structure": "a calculated one from the Alexandria database"}, "values": {"band_gap_eV": 2.85, "gap_type": "indirect, but nearly direct", "valence_top_at": "near k = (0.65, 0, −0.1)", "conduction_bottom_at": "zone-boundary point k = (0, 1, 0.5)", "least_direct_gap_eV": 2.88, "least_direct_gap_at": "near k = (0.65, 0, −0.1)", "band_gap_with_spin_orbit_eV": 2.68, "least_direct_gap_with_spin_orbit_eV": 2.7}, "ground_state": {"method": "r²SCAN+rVV10", "program": "dft", "energy_above_hull_meV_per_atom": 5, "band_gap_eV": 1.87, "band_gap_with_spin_orbit_eV": 1.73, "magnetic_order": "none"}, "run_times": {"this_property": ["HSE06 single point with band energies, 2 runs (12 atoms): 67 s (18 k-points, bands at 2 k-points) and 3.2 min (30 k-points, bands at 7 k-points) on 16 vCPUs (Intel Xeon).", "HSE06+SOC single point with band energies (12 atoms, 18 k-points, bands at 2 k-points): 5.1 min on 32 vCPUs (Intel Xeon).", "Together these used 3.9 vCPU-hours."]}}